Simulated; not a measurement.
{"formula": "Ag3BO3", "space_group": "R-3c", "property": "point defect", "of": {"defect": "O vacancy"}, "method": {"name": "r²SCAN supercell at one k-point, searched from several starting structures in PBEsol, corrected for its size, and set against HSE06's band edges", "program": "VASP 6.6.1, with our DFT code for the band edges and the permittivity, and pydefect 0.10.1 for the correction", "known_error": "Seven anion vacancies' levels were 0.6 eV from measured ones on average; formation energies were 0.5 eV off for Schottky and Frenkel pairs, nearly all in halides, and a like calculation of neutral oxygen vacancies was 0.8 eV off."}, "notes": ["Charges from +2 to 0 were calculated, in a supercell of 56 atoms whose images lie 9.9 Å apart. There, at one mean-value k-point, away from Γ, VASP relaxed five defect structures with PBEsol, and then, with r²SCAN, the best at each charge that the defect held. A relaxation stops, often at its first step in the second functional, once it is predicted to gain under 4 meV more in the first or 8 meV in the second, and that gain is counted. One that runs out of steps may have up to 50 meV left. The size correction (after Kumagai and Oba) uses a static permittivity of 9.0 to 14.2 by axis.", "The remaining notes are on the crystal's structure and ground state.", "r²SCAN puts Cu's and Ag's filled d levels too high, so such a compound's gap is typically 0.8 to 1.5 eV too narrow, and can close."], "caution": "Some of these results are doubtful; see the notes after them.", "values": {"host_band_gap_eV": 2.21, "stable_charges": [2, 0], "further_charges_may_be_stable": true, "transition_levels": [{"charges": "+2/0", "above_valence_band_eV": 1.07, "below_conduction_band_eV": 1.14}], "formation_energy_with_fermi_level_at_valence_band_top_eV": {"+2": 1.08, "+1": 2.16, "0": 3.21}, "formation_energy_with_fermi_level_in_mid_gap_eV": 3.21, "growth_for_these_energies": {"chemical_potentials_from_elements_at_0_K_eV": {"O": -0.35}, "in_equilibrium_with": ["solid Ag₃O from the Materials Project", "solid Ag₃B₅O₉ from the Materials Project"]}, "capture_of_a_carrier": {"charge_before": 2, "captures": "electron", "zero_phonon_line_eV": 1.13, "relaxation_energy_eV": 0.4, "mean_phonon_energy_meV": 31, "huang_rhys_factor": 13.1, "classical_barrier_to_nonradiative_capture_eV": 0.33, "emission_peak_if_radiative_eV": 0.73, "emission_width_at_300_K_eV": 0.36}}, "structure": {"cell": {"a": 9.93, "c": 13.399}, "sites": [["Ag", "36f", 0.0025, 0.4945, 0.1232], ["B", "12c", 0, 0, 0.1252], ["O", "36f", 0.0093, 0.143, 0.1247]], "relaxed_in": "r²SCAN", "starting_structure": "a measured one from the Crystallography Open Database"}, "ground_state": {"method": "r²SCAN", "program": "our DFT code", "energy_above_hull_meV_per_atom": 0, "magnetic_order": "none"}, "notes_on_the_results": {"notes": ["Aligned by the mean electrostatic potential, HSE06's valence-band top lies 0.73 eV below r²SCAN's, and its conduction-band bottom 0.28 eV above r²SCAN's, whose gap is 1.20 eV with the supercell's settings. Unless it is said below, a deep level stays put while those edges move, so its depth changes by that edge's shift.", "The level (+2/0) takes more than one electron at once, but there the charge +1 lies 0.02 eV higher, so near that a negative U isn't shown.", "At a charge of +2, its nearest B (at first 1.38 Å away) moves about 0.65 Å outwards. At a charge of 0, its nearest B (at first 1.38 Å away) moves about 0.2 Å inwards.", "By these energies the crystal can't form from O₂ at 1000 K and 1 bar (−1.10 eV for O), so the growth that needs the least of that gas is taken, whether or not it is the best.", "At a charge of +2 the defect can capture an electron from the conduction-band bottom, which frees 1.13 eV. The atoms then move, by 4.9 amu^½ Å in mass-weighted distance, and give 0.40 eV to phonons, so the emission peaks at 0.73 eV. Of that relaxation, 0.16 eV is the correction for the cell's size, mostly for the ions' polarisation beyond it. The motion and its forces are only those within the cell. By the forces that set off that motion, the phonons' mean energy is 31 meV, and so the Huang–Rhys factor is 13. That makes the band 0.26 eV wide at half its height in the cold, and 0.36 eV at 300 K. The two states' parabolas cross 0.33 eV up, which is the classical barrier to capture without light. Any error in HSE06's gap passes into these energies. This capture is at the level (+2/+1), 1.08 eV above the valence-band top and 1.13 eV below the conduction-band bottom. That isn't among the levels above, since the state at a charge of +1 misses being stable by 0.02 eV where it comes nearest. In that state, with one unpaired electron and 68% of the atoms' spin on five Ag and three O, its nearest B (at first 1.38 Å away) moves about 0.7 Å outwards. Stiff modes rule the phonons' mean energy, so the Huang–Rhys factor is a lower bound. In our tests in GaN, this method's emission peaks were 0.15 to 0.9 eV too low.", "No run was made at a negative charge, since the search stops where PBEsol shows no level of the defect's own for more electrons, so such a state isn't ruled out."]}, "run_times": {"this_property": ["Our DFT code, r²SCAN single point (28 atoms, 32 k-points): 12 s on 4 vCPUs (AMD EPYC).", "Our DFT code, HSE06 single point with band energies (28 atoms, 50 k-points, bands at 2 k-points): 3.4 min on 16 vCPUs (AMD EPYC).", "Our DFT code, r²SCAN single point with band energies (28 atoms, 54 k-points, bands at 4 k-points): 17 s on 4 vCPUs (AMD EPYC).", "Our DFT code, r²SCAN DFPT Γ-point phonons, permittivity and Born charges with their ground state (28 atoms, 80 k-points, further k-points of its own for the field's response): 3.0 min on 16 vCPUs (AMD EPYC).", "pydefect, finite-size charge corrections, 8 runs: 2 s each on 4 vCPUs, summing to 16 s.", "Its runs, timed or not, include those on the perfect crystal, and any on an element, but not those behind its hull of competing phases."]}}